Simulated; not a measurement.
{"formula": "Li2B6O9F2", "space_group": "Cc", "property": "infrared spectrum", "method": {"name": "r²SCAN, from the harmonic vibrations at Γ and the Born charges", "program": "dft", "known_error": "In our tests of r²SCAN on 200 measured infrared and Raman lines of 41 crystals, half of the frequencies were within 1.6% and nine in ten within 7%, soft ones worst, but no intensity was compared with a measurement."}, "notes": ["By symmetry, the optical modes are 55A′ + 56A″, seen in both Raman and infrared spectra.", "Only a few kinds of bond are examined in naming a mode's motion, so it may also stretch others.", "The lines are at their harmonic, transverse frequencies. Stability away from Γ wasn't calculated. Intensities are areas, averaged over directions and for a mole of the formula as it's written. A relative one has the largest as 100. Brackets give the direction of the field that is absorbed. Only the main shares of the kinetic energy are given.", "The remaining notes are on the crystal's structure and ground state.", "The gap in r²SCAN is typically 20 to 30% too narrow, by our tests."], "structure": {"cell": {"a": 4.817, "b": 16.19, "c": 10.027, "beta": 91.91}, "sites": [["Li", "4a", 0, 0.036, 0], ["Li", "4a", 0.0807, 0.2545, 0.17], ["B", "4a", -0.007, 0.0951, 0.707], ["B", "4a", 0.039, 0.3683, 0.6027], ["B", "4a", 0.2295, 0.2573, 0.4608], ["B", "4a", 0.245, 0.4663, 0.765], ["B", "4a", 0.3429, 0.1634, 0.8754], ["B", "4a", 0.4835, 0.148, 0.3419], ["O", "4a", 0.0235, 0.269, 0.3651], ["O", "4a", 0.1549, 0.4178, 0.868], ["O", "4a", 0.1813, 0.153, 0.7664], ["O", "4a", 0.192, 0.4442, 0.6355], ["O", "4a", 0.2514, 0.3057, 0.5701], ["O", "4a", 0.342, 0.1174, 0.9892], ["O", "4a", 0.3822, 0.1636, 0.2157], ["O", "4a", 0.3951, 0.4656, 0.3027], ["O", "4a", 0.4248, 0.1974, 0.4483], ["F", "4a", 0.1241, 0.054, 0.6004], ["F", "4a", 0.2654, 0.3597, 0.1516]], "relaxed_in": "r²SCAN", "starting_structure": "a calculated one from the Materials Project"}, "values": {"infrared_active_lines": 111, "strongest_line_cm-1": 1386, "its_intensity_km_per_mol": 1377, "total_intensity_km_per_mol": 15120, "highest_polar_longitudinal_frequency_cm-1": 1576, "lines": [{"frequency_cm-1": 59, "symmetry": "A′ (⊥ b)", "relative_intensity": 0, "raman_active": true, "kinetic_energy": "O 50%, F 37%"}, {"frequency_cm-1": 59, "symmetry": "A″ (∥ b)", "relative_intensity": 0, "raman_active": true, "kinetic_energy": "F 49%, O 38%"}, {"frequency_cm-1": 81, "symmetry": "A″ (∥ b)", "relative_intensity": 0, "raman_active": true, "kinetic_energy": "O 68%, B 18%"}, {"frequency_cm-1": 81, "symmetry": "A′ (⊥ b)", "relative_intensity": 0, "raman_active": true, "kinetic_energy": "O 51%, F 31%"}, {"frequency_cm-1": 89, "symmetry": "A″ (∥ b)", "relative_intensity": 0, "raman_active": true, "kinetic_energy": "O 59%, F 26%"}, {"frequency_cm-1": 89, "symmetry": "A′ (⊥ b)", "relative_intensity": 0, "raman_active": true, "kinetic_energy": "O 69%, B 15%"}, {"frequency_cm-1": 107, "symmetry": "A″ (∥ b)", "relative_intensity": 0, "raman_active": true, "kinetic_energy": "O 63%, F 18%, B 15%"}, {"frequency_cm-1": 110, "symmetry": "A′ (⊥ b)", "relative_intensity": 0, "raman_active": true, "kinetic_energy": "F 45%, O 42%"}, {"frequency_cm-1": 126, "symmetry": "A″ (∥ b)", "relative_intensity": 0, "raman_active": true, "kinetic_energy": "O 58%, F 22%, B 16%"}, {"frequency_cm-1": 132, "symmetry": "A′ (⊥ b)", "relative_intensity": 0, "raman_active": true, "kinetic_energy": "O 58%, F 30%"}, {"frequency_cm-1": 134, "symmetry": "A″ (∥ b)", "relative_intensity": 0, "raman_active": true, "kinetic_energy": "O 69%, F 16%"}, {"frequency_cm-1": 156, "symmetry": "A″ (∥ b)", "relative_intensity": 0, "raman_active": true, "kinetic_energy": "O 65%, F 21%"}, {"frequency_cm-1": 160, "symmetry": "A′ (⊥ b)", "relative_intensity": 0, "raman_active": true, "kinetic_energy": "O 79%"}, {"frequency_cm-1": 160, "symmetry": "A″ (∥ b)", "relative_intensity": 0, "raman_active": true, "kinetic_energy": "O 83%"}, {"frequency_cm-1": 169, "symmetry": "A′ (⊥ b)", "relative_intensity": 0, "raman_active": true, "kinetic_energy": "O 68%, F 17%"}, {"frequency_cm-1": 178, "symmetry": "A″ (∥ b)", "relative_intensity": 0, "raman_active": true, "kinetic_energy": "O 44%, F 36%"}, {"frequency_cm-1": 186, "symmetry": "A″ (∥ b)", "relative_intensity": 0, "raman_active": true, "kinetic_energy": "O 71%"}, {"frequency_cm-1": 195, "symmetry": "A′ (⊥ b)", "relative_intensity": 0, "raman_active": true, "kinetic_energy": "O 79%"}, {"frequency_cm-1": 204, "symmetry": "A′ (⊥ b)", "relative_intensity": 0, "raman_active": true, "kinetic_energy": "O 77%"}, {"frequency_cm-1": 225, "symmetry": "A″ (∥ b)", "relative_intensity": 0, "raman_active": true, "kinetic_energy": "O 42%, F 34%"}, {"frequency_cm-1": 232, "symmetry": "A′ (⊥ b)", "relative_intensity": 7, "raman_active": true, "kinetic_energy": "Li 70%"}, {"frequency_cm-1": 242, "symmetry": "A″ (∥ b)", "relative_intensity": 8, "raman_active": true, "kinetic_energy": "Li 79%"}, {"frequency_cm-1": 249, "symmetry": "A′ (⊥ b)", "relative_intensity": 6, "raman_active": true, "kinetic_energy": "Li 65%, O 18%"}, {"frequency_cm-1": 254, "symmetry": "A″ (∥ b)", "relative_intensity": 0, "raman_active": true, "kinetic_energy": "Li 76%, O 16%"}, {"frequency_cm-1": 257, "symmetry": "A′ (⊥ b)", "relative_intensity": 2, "raman_active": true, "kinetic_energy": "O 49%, Li 20%, F 17%"}, {"frequency_cm-1": 271, "symmetry": "A′ (⊥ b)", "relative_intensity": 4, "raman_active": true, "kinetic_energy": "O 37%, Li 35%, F 18%"}, {"frequency_cm-1": 300, "symmetry": "A′ (⊥ b)", "relative_intensity": 2, "raman_active": true, "kinetic_energy": "O 41%, Li 25%, F 23%"}, {"frequency_cm-1": 313, "symmetry": "A″ (∥ b)", "relative_intensity": 1, "raman_active": true, "kinetic_energy": "Li 52%, O 36%"}, {"frequency_cm-1": 316, "symmetry": "A″ (∥ b)", "relative_intensity": 2, "raman_active": true, "kinetic_energy": "O 47%, Li 32%"}, {"frequency_cm-1": 318, "symmetry": "A′ (⊥ b)", "relative_intensity": 7, "raman_active": true, "kinetic_energy": "Li 68%, O 19%"}, {"frequency_cm-1": 322, "symmetry": "A′ (⊥ b)", "relative_intensity": 6, "raman_active": true, "kinetic_energy": "Li 64%, O 24%"}, {"frequency_cm-1": 324, "symmetry": "A″ (∥ b)", "relative_intensity": 7, "raman_active": true, "kinetic_energy": "Li 47%, O 25%, F 19%"}, {"frequency_cm-1": 335, "symmetry": "A″ (∥ b)", "relative_intensity": 0, "raman_active": true, "kinetic_energy": "O 37%, Li 30%, F 24%"}, {"frequency_cm-1": 345, "symmetry": "A′ (⊥ b)", "relative_intensity": 2, "raman_active": true, "kinetic_energy": "O 61%, Li 22%"}, {"frequency_cm-1": 347, "symmetry": "A″ (∥ b)", "relative_intensity": 1, "raman_active": true, "kinetic_energy": "O 69%, Li 17%"}, {"frequency_cm-1": 368, "symmetry": "A′ (⊥ b)", "relative_intensity": 5, "raman_active": true, "kinetic_energy": "O 43%, F 33%, Li 20%"}, {"frequency_cm-1": 369, "symmetry": "A″ (∥ b)", "relative_intensity": 0, "raman_active": true, "kinetic_energy": "O 45%, Li 29%, F 19%"}, {"frequency_cm-1": 373, "symmetry": "A″ (∥ b)", "relative_intensity": 0, "raman_active": true, "kinetic_energy": "O 53%, F 22%, Li 19%"}, {"frequency_cm-1": 389, "symmetry": "A′ (⊥ b)", "relative_intensity": 6, "raman_active": true, "kinetic_energy": "O 51%, Li 31%"}, {"frequency_cm-1": 403, "symmetry": "A″ (∥ b)", "relative_intensity": 1, "raman_active": true, "kinetic_energy": "O 67%, Li 21%"}, {"frequency_cm-1": 403, "symmetry": "A′ (⊥ b)", "relative_intensity": 0, "raman_active": true, "kinetic_energy": "O 67%"}, {"frequency_cm-1": 412, "symmetry": "A′ (⊥ b)", "relative_intensity": 2, "raman_active": true, "kinetic_energy": "O 51%, Li 35%"}, {"frequency_cm-1": 416, "symmetry": "A′ (⊥ b)", "relative_intensity": 4, "raman_active": true, "kinetic_energy": "O 46%, Li 25%, F 22%"}, {"frequency_cm-1": 419, "symmetry": "A″ (∥ b)", "relative_intensity": 3, "raman_active": true, "kinetic_energy": "O 46%, Li 44%"}, {"frequency_cm-1": 448, "symmetry": "A″ (∥ b)", "relative_intensity": 0, "raman_active": true, "kinetic_energy": "O 66%, B 15%"}, {"frequency_cm-1": 459, "symmetry": "A′ (⊥ b)", "relative_intensity": 5, "raman_active": true, "kinetic_energy": "O 67%, Li 17%"}, {"frequency_cm-1": 460, "symmetry": "A″ (∥ b)", "relative_intensity": 1, "raman_active": true, "kinetic_energy": "Li 63%, F 21%"}, {"frequency_cm-1": 476, "symmetry": "A′ (⊥ b)", "relative_intensity": 1, "raman_active": true, "kinetic_energy": "O 48%, Li 24%, F 17%"}, {"frequency_cm-1": 483, "symmetry": "A″ (∥ b)", "relative_intensity": 0, "raman_active": true, "kinetic_energy": "O 65%, F 17%"}, {"frequency_cm-1": 507, "symmetry": "A′ (⊥ b)", "relative_intensity": 4, "raman_active": true, "kinetic_energy": "O 73%, B 22%"}, {"frequency_cm-1": 522, "symmetry": "A″ (∥ b)", "relative_intensity": 4, "raman_active": true, "kinetic_energy": "O 67%, B 22%"}, {"frequency_cm-1": 538, "symmetry": "A′ (⊥ b)", "relative_intensity": 0, "raman_active": true, "kinetic_energy": "F 44%, O 36%"}, {"frequency_cm-1": 539, "symmetry": "A″ (∥ b)", "relative_intensity": 3, "raman_active": true, "kinetic_energy": "F 52%, O 29%"}, {"frequency_cm-1": 552, "symmetry": "A′ (⊥ b)", "relative_intensity": 3, "raman_active": true, "kinetic_energy": "O 48%, B 23%, F 22%"}, {"frequency_cm-1": 563, "symmetry": "A″ (∥ b)", "relative_intensity": 0, "raman_active": true, "kinetic_energy": "O 61%, B 17%, F 16%"}, {"frequency_cm-1": 588, "symmetry": "A′ (⊥ b)", "relative_intensity": 0, "raman_active": true, "kinetic_energy": "O 42%, F 30%, B 25%"}, {"frequency_cm-1": 597, "symmetry": "A″ (∥ b)", "relative_intensity": 0, "raman_active": true, "kinetic_energy": "O 56%, B 33%"}, {"frequency_cm-1": 617, "symmetry": "A″ (∥ b)", "relative_intensity": 2, "raman_active": true, "kinetic_energy": "O 59%, B 29%"}, {"frequency_cm-1": 626, "symmetry": "A′ (⊥ b)", "relative_intensity": 6, "raman_active": true, "kinetic_energy": "O 68%, B 24%"}, {"frequency_cm-1": 635, "symmetry": "A″ (∥ b)", "relative_intensity": 0, "raman_active": true, "kinetic_energy": "B 51%, O 48%"}, {"frequency_cm-1": 648, "symmetry": "A′ (⊥ b)", "relative_intensity": 1, "raman_active": true, "kinetic_energy": "O 50%, B 48%"}, {"frequency_cm-1": 659, "symmetry": "A′ (⊥ b)", "relative_intensity": 3, "raman_active": true, "kinetic_energy": "B 77%, O 22%"}, {"frequency_cm-1": 662, "symmetry": "A″ (∥ b)", "relative_intensity": 0, "raman_active": true, "kinetic_energy": "B 70%, O 29%"}, {"frequency_cm-1": 675, "symmetry": "A″ (∥ b)", "relative_intensity": 0, "raman_active": true, "kinetic_energy": "B 75%, O 24%"}, {"frequency_cm-1": 677, "symmetry": "A′ (⊥ b)", "relative_intensity": 0, "raman_active": true, "kinetic_energy": "B 76%, O 23%"}, {"frequency_cm-1": 685, "symmetry": "A′ (⊥ b)", "relative_intensity": 10, "raman_active": true, "kinetic_energy": "B 63%, O 36%"}, {"frequency_cm-1": 692, "symmetry": "A″ (∥ b)", "relative_intensity": 7, "raman_active": true, "kinetic_energy": "B 69%, O 30%"}, {"frequency_cm-1": 704, "symmetry": "A″ (∥ b)", "relative_intensity": 9, "raman_active": true, "kinetic_energy": "B 55%, O 42%"}, {"frequency_cm-1": 707, "symmetry": "A′ (⊥ b)", "relative_intensity": 3, "raman_active": true, "kinetic_energy": "B 70%, O 29%"}, {"frequency_cm-1": 729, "symmetry": "A″ (∥ b)", "relative_intensity": 0, "raman_active": true, "kinetic_energy": "O 57%, B 31%"}, {"frequency_cm-1": 757, "symmetry": "A′ (⊥ b)", "relative_intensity": 4, "raman_active": true, "kinetic_energy": "O 55%, F 32%"}, {"frequency_cm-1": 760, "symmetry": "A″ (∥ b)", "relative_intensity": 1, "raman_active": true, "kinetic_energy": "O 70%, F 17%"}, {"frequency_cm-1": 764, "symmetry": "A′ (⊥ b)", "relative_intensity": 9, "raman_active": true, "kinetic_energy": "O 93%"}, {"frequency_cm-1": 777, "symmetry": "A′ (⊥ b)", "relative_intensity": 1, "raman_active": true, "kinetic_energy": "O 91%"}, {"frequency_cm-1": 782, "symmetry": "A″ (∥ b)", "relative_intensity": 0, "raman_active": true, "kinetic_energy": "O 95%"}, {"frequency_cm-1": 795, "symmetry": "A″ (∥ b)", "relative_intensity": 2, "raman_active": true, "kinetic_energy": "O 78%, B 17%"}, {"frequency_cm-1": 817, "symmetry": "A′ (⊥ b)", "relative_intensity": 12, "raman_active": true, "kinetic_energy": "O 62%, B 36%"}, {"frequency_cm-1": 899, "symmetry": "A′ (⊥ b)", "relative_intensity": 1, "raman_active": true, "kinetic_energy": "O 83%, B 17%"}, {"frequency_cm-1": 924, "symmetry": "A′ (⊥ b)", "relative_intensity": 19, "raman_active": true, "kinetic_energy": "B 59%, O 40%", "motion": "stretches B–O"}, {"frequency_cm-1": 927, "symmetry": "A″ (∥ b)", "relative_intensity": 3, "raman_active": true, "kinetic_energy": "B 51%, O 47%", "motion": "stretches B–O"}, {"frequency_cm-1": 941, "symmetry": "A″ (∥ b)", "relative_intensity": 31, "raman_active": true, "kinetic_energy": "B 49%, O 48%", "motion": "stretches B–O"}, {"frequency_cm-1": 942, "symmetry": "A″ (∥ b)", "relative_intensity": 0, "raman_active": true, "kinetic_energy": "O 50%, B 46%", "motion": "stretches B–O"}, {"frequency_cm-1": 948, "symmetry": "A′ (⊥ b)", "relative_intensity": 13, "raman_active": true, "kinetic_energy": "B 55%, O 39%", "motion": "stretches B–O"}, {"frequency_cm-1": 990, "symmetry": "A′ (⊥ b)", "relative_intensity": 51, "raman_active": true, "kinetic_energy": "B 71%", "motion": "stretches B–F"}, {"frequency_cm-1": 991, "symmetry": "A″ (∥ b)", "relative_intensity": 20, "raman_active": true, "kinetic_energy": "B 72%", "motion": "stretches B–F"}, {"frequency_cm-1": 993, "symmetry": "A′ (⊥ b)", "relative_intensity": 49, "raman_active": true, "kinetic_energy": "B 62%, O 35%", "motion": "stretches B–O"}, {"frequency_cm-1": 1005, "symmetry": "A″ (∥ b)", "relative_intensity": 40, "raman_active": true, "kinetic_energy": "B 62%, O 35%", "motion": "stretches B–O"}, {"frequency_cm-1": 1012, "symmetry": "A′ (⊥ b)", "relative_intensity": 64, "raman_active": true, "kinetic_energy": "B 65%, O 32%", "motion": "stretches B–O"}, {"frequency_cm-1": 1028, "symmetry": "A″ (∥ b)", "relative_intensity": 25, "raman_active": true, "kinetic_energy": "O 58%, B 41%", "motion": "stretches B–O"}, {"frequency_cm-1": 1059, "symmetry": "A′ (⊥ b)", "relative_intensity": 43, "raman_active": true, "kinetic_energy": "O 55%, B 45%", "motion": "stretches B–O"}, {"frequency_cm-1": 1061, "symmetry": "A″ (∥ b)", "relative_intensity": 0, "raman_active": true, "kinetic_energy": "O 62%, B 37%", "motion": "stretches B–O"}, {"frequency_cm-1": 1072, "symmetry": "A′ (⊥ b)", "relative_intensity": 7, "raman_active": true, "kinetic_energy": "O 66%, B 33%", "motion": "stretches B–O"}, {"frequency_cm-1": 1116, "symmetry": "A″ (∥ b)", "relative_intensity": 1, "raman_active": true, "kinetic_energy": "B 64%, O 34%", "motion": "stretches B–O"}, {"frequency_cm-1": 1177, "symmetry": "A″ (∥ b)", "relative_intensity": 26, "raman_active": true, "kinetic_energy": "O 52%, B 47%", "motion": "stretches B–O"}, {"frequency_cm-1": 1184, "symmetry": "A′ (⊥ b)", "relative_intensity": 22, "raman_active": true, "kinetic_energy": "O 51%, B 48%", "motion": "stretches B–O"}, {"frequency_cm-1": 1258, "symmetry": "A′ (⊥ b)", "relative_intensity": 73, "raman_active": true, "kinetic_energy": "B 67%, O 33%", "motion": "stretches B–O"}, {"frequency_cm-1": 1266, "symmetry": "A″ (∥ b)", "relative_intensity": 78, "raman_active": true, "kinetic_energy": "B 66%, O 34%", "motion": "stretches B–O"}, {"frequency_cm-1": 1327, "symmetry": "A″ (∥ b)", "relative_intensity": 47, "raman_active": true, "kinetic_energy": "B 68%, O 31%", "motion": "stretches B–O"}, {"frequency_cm-1": 1337, "symmetry": "A′ (⊥ b)", "relative_intensity": 42, "raman_active": true, "kinetic_energy": "B 72%, O 28%", "motion": "stretches B–O"}, {"frequency_cm-1": 1365, "symmetry": "A′ (⊥ b)", "relative_intensity": 49, "raman_active": true, "kinetic_energy": "B 69%, O 31%", "motion": "stretches B–O"}, {"frequency_cm-1": 1368, "symmetry": "A″ (∥ b)", "relative_intensity": 4, "raman_active": true, "kinetic_energy": "B 72%, O 28%", "motion": "stretches B–O"}, {"frequency_cm-1": 1386, "symmetry": "A′ (⊥ b)", "relative_intensity": 100, "raman_active": true, "kinetic_energy": "B 79%, O 21%", "motion": "stretches B–O"}, {"frequency_cm-1": 1398, "symmetry": "A′ (⊥ b)", "relative_intensity": 27, "raman_active": true, "kinetic_energy": "B 72%, O 28%", "motion": "stretches B–O"}, {"frequency_cm-1": 1405, "symmetry": "A″ (∥ b)", "relative_intensity": 21, "raman_active": true, "kinetic_energy": "B 73%, O 27%", "motion": "stretches B–O"}, {"frequency_cm-1": 1437, "symmetry": "A″ (∥ b)", "relative_intensity": 5, "raman_active": true, "kinetic_energy": "B 71%, O 28%", "motion": "stretches B–O"}, {"frequency_cm-1": 1443, "symmetry": "A′ (⊥ b)", "relative_intensity": 12, "raman_active": true, "kinetic_energy": "B 65%, O 35%", "motion": "stretches B–O"}, {"frequency_cm-1": 1449, "symmetry": "A″ (∥ b)", "relative_intensity": 11, "raman_active": true, "kinetic_energy": "B 70%, O 29%", "motion": "stretches B–O"}, {"frequency_cm-1": 1463, "symmetry": "A′ (⊥ b)", "relative_intensity": 5, "raman_active": true, "kinetic_energy": "B 67%, O 32%", "motion": "stretches B–O"}, {"frequency_cm-1": 1485, "symmetry": "A″ (∥ b)", "relative_intensity": 2, "raman_active": true, "kinetic_energy": "B 65%, O 35%", "motion": "stretches B–O"}, {"frequency_cm-1": 1528, "symmetry": "A′ (⊥ b)", "relative_intensity": 28, "raman_active": true, "kinetic_energy": "B 68%, O 31%", "motion": "stretches B–O"}, {"frequency_cm-1": 1567, "symmetry": "A″ (∥ b)", "relative_intensity": 3, "raman_active": true, "kinetic_energy": "B 68%, O 32%", "motion": "stretches B–O"}]}, "ground_state": {"method": "r²SCAN", "program": "dft", "energy_above_hull_meV_per_atom": 0, "magnetic_order": "none"}, "notes_on_the_results": {"notes": ["The Born charges, as means over directions and each element's atoms, are 1.11 for Li, 2.20 for B, −1.50 for O and −0.96 for F. A line's dipole needn't follow from the mean Born charges, since their principal values run from 0.76 to 3.26 for B, from −2.95 to −0.54 for O and from −1.50 to −0.61 for F."]}, "run_times": {"this_property": ["r²SCAN DFPT Γ-point phonons, permittivity and Born charges with their ground state (38 atoms, 30 k-points, further k-points of its own for the field's response): 99 s on 16 vCPUs (AMD EPYC)."]}}